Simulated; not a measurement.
{"formula": "TiAl", "space_group": "P4/mmm", "property": "relaxed structure and ground state", "method": {"name": "PBE", "program": "dft", "in_general": "The crystal is relaxed with density functional theory in a plane-wave PAW code, using PBE, a GGA functional, with spin. DFT starts from a learned potential's guess (PET-MAD or PET-OMat) where that lies near the starting structure, and from the starting structure too where the guess goes far. A few collinear magnetic orders are tried wherever a moment survives, and the relaxation keeps the starting symmetry unless such an order lowers it. All this is at 0 K, for perfectly ordered crystals, without zero-point energy, spin–orbit coupling, a Hubbard U or long-range dispersion forces."}, "structure": {"cell": {"a": 2.824, "c": 4.072}, "sites": [["Ti", "1a", 0, 0, 0], ["Al", "1d", 0.5, 0.5, 0.5]], "relaxed_in": "PBE", "starting_structure": "a calculated one from the Materials Project", "before_relaxation": {"space_group": "P4/mmm", "cell": {"a": 2.811, "c": 4.066}, "sites": [["Ti", "1a", 0, 0, 0], ["Al", "1d", 0.5, 0.5, 0.5]]}}, "values": {"volume_Å3_per_atom": 16.23, "density_g_per_cm3": 3.83, "formation_energy_eV_per_atom": -0.405, "band_gap_eV": 0.0, "magnetic_order": "none"}, "notes_on_the_results": {"notes": ["Relaxed TiAl: space group P4/mmm, 2 atoms in the primitive cell, 16.23 Å³ per atom, 3.83 g/cm³", "Neighbours: Ti has 4 Ti at 2.82 Å and 8 Al at 2.85 Å [cuboctahedron]. Al has 4 Al at 2.82 Å and 8 Ti at 2.85 Å [cuboctahedron].", "Formation energy: −0.405 eV per atom, from hcp Ti (space group P6_3/mmc) and fcc Al (space group Fm-3m).", "Magnetism: no moments. No lower state came from starting with parallel or opposed spins. The first, coarse run had moments, which died in the relaxation.", "Band gap (PBE): none, so it is a metal. The density of states at the Fermi level, averaged over about 0.1 eV, is 0.90 per eV per atom."]}, "run_times": {"this_calculation": ["PBE single point, 10 runs: from 1 s (2 atoms, 1,728 k-points, light settings) to 11 s (4 atoms, 864 k-points, spin-polarised, light settings) on 4 vCPUs, summing to 44 s.", "PBE relaxation, 3 runs (2 atoms): from 18 s to 26 s (both of those: 2,700 k-points, spin-polarised, 5 steps) on 4 vCPUs, summing to 63 s.", "PBE single point with band energies (2 atoms, 1,372 k-points, bands at 558 k-points): 4 s on 4 vCPUs (Intel Xeon).", "Together these used 7.4 vCPU-minutes."]}}